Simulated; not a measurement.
{"material": "amorphous SiO₂/largely crystalline HfO₂ with an oxide layer of 75% Eu and 25% Pr", "family": "dipole layers between amorphous silica and largely crystalline hafnia", "design": {"dopant": "Eu", "codopant": "Pr", "share": 25}, "added_cations_1e14_per_cm2": {"Eu": 5.44, "Pr": 1.81}, "method": "Learned potentials made this structure. NEP89 quenched the two films, and PET-MAD relaxed them, and then, with every mass set to 25 u, melted the middle of the stack at 5000 K, held it at 3200 K for 4.5 ps, cooled it to 1400 K in 9 ps and then to 100 K, and relaxed it. r²SCAN in VASP at 420 eV (PAW, Γ point, dipole correction) then relaxed it for up to 12 steps, towards 0.12 eV/Å. Atoms tagged 0 stayed where the potentials put them, and those tagged 2 moved as one body. A threshold shift is the vacuum step of a blank, which is the same stack with a layer of HfO₂, less this stack's. The learned potential is poor for open 4f shells, so it melted Y in place of Eu, and only the DFT relaxation tells the two apart. There Eu is trivalent, with its 4f electrons held in the core, so their levels are left out of the gap. The learned potential is poor for open 4f shells, so it melted La in place of Pr, and only the DFT relaxation tells the two apart. There Pr is trivalent, with its 4f electrons held in the core, so their levels are left out of the gap. Our DFT code has no PAW file of Eu, Gd or Yb with 4f in the core, so VASP calculated these cells. The undoped ones are our DFT code's.", "check_against_measurements": "This method missed its check: for six elements, differences between mean shifts were 0.32 V off, where 0.25 was allowed and predicting no change gives 0.44. That supports a large change's direction, and not its size. The other quantities are unchecked. No measured shift was compared for Eu. No measured shift was compared for Pr.", "limits": "There is no silicon channel, gate metal or fixed charge, and the layer was put at the interface by hand. The potentials have no explicit long-range electrostatics. PET-MAD's energies favour large dipoles more than r²SCAN's do, so it probably exaggerates differences between layers. The slab's free faces can set its gap. The melt's height is fixed by an assumed volume for each oxide, which the added thickness mostly repeats.", "note": "This is one small glass. Its step scatters from glass to glass by 0.6 to 1.2 V, depending on the layer, so only the mean of many is a prediction. A state's shares are of its weight inside VASP's PAW spheres, and another division would give other shares.", "caution": "Some of these results are doubtful; see the notes after them.", "zero_of_the_shifts": "The blank only adds HfO₂ to HfO₂, which should shift nothing, yet its vacuum step lies 0.26 ± 0.05 V from that of the stack with no layer, for an unknown cause. So the zero of these shifts is unsure by about that much, and those from the blank were mostly more negative than the measured ones.", "threshold_shift_of_all_cells_V": {"mean": -0.383, "standard_error": 0.066, "cells": 128, "mean_from_the_stack_with_no_layer": -0.118}, "r2SCAN": {"vacuum_step_hafnia_less_silica_eV": -0.931, "slab_gap_eV": 4.278, "highest_filled_state_shares": {"O": 0.93, "Si": 0.0, "Hf": 0.07, "Eu": 0.0, "Pr": 0.0}, "lowest_empty_state_shares": {"O": 0.12, "Si": 0.0, "Hf": 0.85, "Eu": 0.02, "Pr": 0.01}, "threshold_shift_V": -0.593, "largest_force_left_eV_per_angstrom": 0.249, "dopants": {"Eu": {"effective_coordination_number": 5.54, "oxygen_bond_angstrom": 2.331, "share_of_its_oxygens_on_Si": 0.52, "share_of_its_oxygens_on_Hf": 0.61}, "Pr": {"effective_coordination_number": 5.08, "oxygen_bond_angstrom": 2.385, "share_of_its_oxygens_on_Si": 0.55, "share_of_its_oxygens_on_Hf": 0.55}}, "Si_O_Si_bridges": 40, "oxygens_on_one_Si": 16, "O_O_bonds": 0}, "structure_from_the_learned_potentials": {"cell_angstrom": [10.5, 10.5, 29.0], "elements": "O Si Si O O O Si O O O O Si O Si Si O Si Si O O O Si Si O O O O O O O O O Si O O O Si Si O O O Si O O O O Si O Si O Si O O O O Si O O Si Si O O Si Si O O Si O Si O O O Hf O O Hf O O Hf O O O Hf Hf Hf O O Hf O O Hf O O Hf O O O Hf O O O O O O Hf Hf O O O O O O O O O O O Hf Hf O O O O O O Hf Hf O O Hf O O Hf Hf Hf O O O O Hf O Hf Hf Hf O O Eu O O O Eu O O Eu O O Pr Eu Eu Pr O Eu O O", "tags": "11011110011110101111101110110111100101000000001100000110011111001001000012212211222112212211122211111112211121121222122111212212221122222111122111111111111111111111", "positions_angstrom": [[9.988, 1.372, 10.022], [1.915, 8.223, 9.261], [0.545, 3.571, 8.662], [7.874, 3.525, 14.118], [10.161, 4.236, 9.883], [10.268, 4.033, 13.046], [3.587, 4.221, 12.828], [4.433, 6.752, 5.075], [5.133, 9.379, 5.571], [8.461, 9.777, 10.392], [4.852, 5.464, 9.313], [8.672, 4.883, 10.169], [8.232, 4.916, 11.714], [8.955, 9.348, 6.711], [5.702, 9.572, 13.457], [5.259, 4.156, 5.131], [0.649, 8.498, 12.022], [8.566, 9.809, 12.006], [4.377, 9.411, 12.408], [4.625, 2.215, 9.413], [4.56, 5.464, 12.71], [8.358, 6.497, 7.965], [3.906, 10.095, 10.96], [7.857, 1.532, 16.405], [1.819, 2.733, 9.378], [4.256, 7.725, 7.512], [8.802, 6.384, 9.523], [1.226, 9.913, 12.529], [6.817, 6.023, 7.889], [3.216, 3.549, 11.372], [9.529, 8.501, 12.458], [7.122, 9.485, 12.692], [5.754, 0.986, 9.128], [9.848, 2.943, 7.687], [9.446, 10.3, 7.925], [3.046, 0.505, 16.963], [4.066, 5.213, 5.509], [3.208, 2.422, 10.215], [5.896, 3.523, 7.541], [5.955, 1.586, 5.616], [10.474, 4.151, 5.398], [6.244, 3.152, 5.995], [1.408, 8.662, 7.748], [2.59, 8.597, 5.508], [10.284, 9.016, 5.786], [8.441, 7.936, 7.285], [8.438, 0.044, 16.678], [5.512, 0.324, 14.46], [6.064, 0.06, 6.229], [7.864, 3.404, 5.809], [1.165, 8.214, 6.215], [2.559, 4.74, 5.061], [1.379, 4.453, 7.564], [7.361, 1.242, 9.121], [2.981, 0.98, 11.024], [1.242, 4.994, 6.013], [0.971, 6.608, 6.044], [2.524, 6.706, 9.119], [8.724, 4.501, 13.179], [8.856, 0.484, 9.33], [5.351, 10.475, 10.339], [7.347, 4.164, 9.537], [9.262, 3.897, 6.473], [3.867, 6.323, 8.302], [3.118, 9.098, 9.964], [5.434, 0.229, 7.729], [4.122, 8.143, 5.914], [0.75, 8.258, 10.395], [6.134, 4.733, 8.602], [9.126, 5.378, 7.115], [7.634, 10.082, 6.072], [3.843, 5.244, 7.108], [3.979, 5.168, 17.281], [5.571, 7.56, 22.122], [5.57, 10.283, 21.929], [6.966, 7.673, 18.365], [9.07, 7.559, 22.121], [7.322, 5.073, 23.883], [0.487, 5.87, 14.052], [5.592, 1.002, 17.947], [9.073, 10.283, 21.929], [0.32, 2.633, 23.933], [9.071, 3.78, 23.51], [9.105, 4.657, 19.813], [6.949, 2.499, 18.425], [3.82, 5.074, 23.884], [9.069, 2.309, 22.121], [1.992, 3.194, 15.217], [3.82, 7.882, 23.936], [7.32, 2.632, 23.939], [9.383, 9.775, 19.837], [7.471, 9.048, 19.747], [1.42, 7.28, 12.815], [9.072, 9.03, 23.512], [0.321, 7.882, 23.935], [0.322, 10.324, 23.886], [9.585, 5.125, 17.952], [0.286, 2.054, 18.721], [5.554, 6.167, 18.134], [2.207, 5.71, 18.038], [7.348, 6.354, 20.081], [7.231, 3.798, 19.987], [0.305, 6.044, 20.228], [0.32, 5.074, 23.884], [2.071, 3.78, 23.51], [5.669, 5.09, 19.883], [9.405, 9.914, 15.535], [0.239, 0.771, 20.227], [7.32, 10.322, 23.886], [4.946, 3.55, 18.748], [9.337, 0.26, 18.051], [9.072, 5.033, 21.926], [4.023, 0.955, 20.107], [2.072, 10.282, 21.929], [5.571, 5.034, 21.927], [5.571, 2.309, 22.123], [5.218, 8.83, 18.454], [5.571, 3.78, 23.51], [7.32, 6.445, 22.41], [3.589, 3.255, 16.545], [7.184, 1.114, 20.149], [0.202, 3.518, 20.18], [2.071, 2.308, 22.121], [8.347, 7.171, 17.033], [3.821, 2.633, 23.936], [3.82, 1.193, 22.412], [3.687, 1.852, 18.275], [7.321, 7.882, 23.937], [2.07, 5.034, 21.927], [2.071, 9.03, 23.511], [8.963, 2.838, 18.484], [3.758, 5.725, 20.282], [0.32, 6.444, 22.409], [5.572, 9.03, 23.512], [0.319, 1.194, 22.411], [2.07, 7.56, 22.119], [3.821, 10.324, 23.887], [10.378, 8.402, 19.021], [0.164, 7.42, 15.364], [1.872, 4.829, 19.887], [0.599, 2.283, 16.669], [7.32, 1.194, 22.412], [3.82, 6.445, 22.409], [5.7, 10.31, 19.79], [6.86, 3.773, 16.858], [2.232, 4.766, 13.658], [3.776, 7.173, 13.858], [2.17, 2.956, 18.947], [7.21, 9.44, 16.764], [9.154, 0.652, 12.628], [0.194, 6.872, 17.576], [8.901, 5.919, 14.034], [1.44, 1.721, 14.068], [9.135, 3.634, 16.326], [3.099, 8.806, 15.236], [5.717, 8.242, 14.404], [5.95, 2.63, 15.015], [4.762, 9.649, 16.391], [8.424, 7.96, 15.06], [1.313, 10.144, 15.149], [3.999, 5.998, 15.615], [0.452, 1.551, 12.003], [3.953, 3.043, 13.887], [0.621, 4.671, 15.651]]}, "structure_after_r2SCAN": {"cell_angstrom": [10.5, 10.5, 29.0], "elements": "O Si Si O O O Si O O O O Si O Si Si O Si Si O O O Si Si O O O O O O O O O Si O O O Si Si O O O Si O O O O Si O Si O Si O O O O Si O O Si Si O O Si Si O O Si O Si O O O Hf O O Hf O O Hf O O O Hf Hf Hf O O Hf O O Hf O O Hf O O O Hf O O O O O O Hf Hf O O O O O O O O O O O Hf Hf O O O O O O Hf Hf O O Hf O O Hf Hf Hf O O O O Hf O Hf Hf Hf O O Eu O O O Eu O O Eu O O Pr Eu Eu Pr O Eu O O", "tags": "11011110011110101111101110110111100101000000001100000110011111001001000012212211222112212211122211111112211121121222122111212212221122222111122111111111111111111111", "positions_angstrom": [[9.938, 1.399, 9.994], [1.902, 8.199, 9.237], [0.545, 3.571, 8.662], [7.784, 3.284, 13.931], [10.192, 4.254, 9.875], [10.25, 3.718, 12.988], [3.638, 4.109, 12.685], [4.433, 6.752, 5.075], [5.133, 9.379, 5.571], [8.444, 9.741, 10.324], [4.855, 5.468, 9.312], [8.689, 4.868, 10.134], [8.286, 4.846, 11.678], [8.955, 9.348, 6.711], [5.682, 9.41, 13.344], [5.259, 4.156, 5.131], [0.618, 8.38, 11.972], [8.553, 9.716, 11.937], [4.355, 9.29, 12.313], [4.609, 2.177, 9.364], [4.63, 5.324, 12.519], [8.358, 6.497, 7.965], [3.902, 10.039, 10.904], [7.88, 1.274, 16.229], [1.79, 2.653, 9.299], [4.256, 7.725, 7.512], [8.8, 6.383, 9.522], [1.221, 9.754, 12.553], [6.817, 6.023, 7.889], [3.159, 3.48, 11.258], [9.489, 8.382, 12.366], [7.108, 9.365, 12.598], [5.754, 0.974, 9.122], [9.848, 2.943, 7.687], [9.446, 10.3, 7.925], [3.012, 0.209, 16.91], [4.066, 5.213, 5.509], [3.172, 2.345, 10.128], [5.896, 3.523, 7.541], [5.955, 1.586, 5.616], [10.474, 4.151, 5.398], [6.244, 3.152, 5.995], [1.408, 8.662, 7.748], [2.59, 8.597, 5.508], [10.284, 9.016, 5.786], [8.441, 7.936, 7.285], [8.487, -0.207, 16.471], [5.474, 0.135, 14.368], [6.064, 0.06, 6.229], [7.864, 3.404, 5.809], [1.165, 8.214, 6.215], [2.559, 4.74, 5.061], [1.379, 4.453, 7.564], [7.352, 1.247, 9.106], [2.964, 0.912, 10.958], [1.242, 4.994, 6.013], [0.971, 6.608, 6.044], [2.512, 6.682, 9.105], [8.718, 4.259, 13.093], [8.837, 0.484, 9.308], [5.355, 10.461, 10.33], [7.362, 4.151, 9.507], [9.262, 3.897, 6.473], [3.867, 6.323, 8.302], [3.124, 9.063, 9.895], [5.434, 0.229, 7.729], [4.122, 8.143, 5.914], [0.719, 8.261, 10.336], [6.134, 4.733, 8.602], [9.126, 5.378, 7.115], [7.634, 10.082, 6.072], [3.843, 5.244, 7.108], [4.124, 4.834, 17.1], [5.687, 7.11, 21.896], [5.686, 9.833, 21.703], [7.075, 7.28, 18.205], [9.186, 7.109, 21.895], [7.438, 4.623, 23.658], [0.511, 5.675, 13.925], [5.661, 0.636, 17.789], [9.189, 9.832, 21.703], [0.436, 2.182, 23.708], [9.186, 3.33, 23.284], [9.19, 4.29, 19.606], [7.044, 2.136, 18.237], [3.936, 4.624, 23.658], [9.185, 1.858, 21.895], [2.11, 3.044, 15.098], [3.936, 7.432, 23.71], [7.436, 2.182, 23.713], [9.438, 9.477, 19.608], [7.573, 8.662, 19.546], [1.36, 7.075, 12.626], [9.188, 8.579, 23.286], [0.437, 7.431, 23.709], [0.437, 9.874, 23.66], [9.596, 4.864, 17.772], [0.37, 1.726, 18.511], [5.672, 5.802, 17.963], [2.346, 5.315, 17.846], [7.467, 5.955, 19.885], [7.334, 3.414, 19.792], [0.423, 5.667, 20.015], [0.436, 4.624, 23.658], [2.187, 3.329, 23.284], [5.777, 4.7, 19.686], [9.466, 9.72, 15.312], [0.327, 0.43, 20.009], [7.436, 9.872, 23.66], [5.036, 3.157, 18.622], [9.411, -0.019, 17.829], [9.188, 4.583, 21.7], [4.135, 0.542, 19.945], [2.187, 9.832, 21.703], [5.687, 4.584, 21.702], [5.687, 1.858, 21.897], [5.326, 8.431, 18.308], [5.687, 3.33, 23.285], [7.436, 5.994, 22.184], [3.728, 2.928, 16.375], [7.336, 0.696, 19.934], [0.299, 3.171, 19.938], [2.187, 1.858, 21.895], [8.369, 6.858, 16.802], [3.937, 2.182, 23.711], [3.936, 0.743, 22.186], [3.785, 1.501, 18.183], [7.437, 7.431, 23.712], [2.186, 4.583, 21.701], [2.187, 8.579, 23.285], [9.051, 2.53, 18.271], [3.874, 5.351, 20.081], [0.436, 5.994, 22.184], [5.688, 8.58, 23.286], [0.435, 0.743, 22.185], [2.186, 7.11, 21.893], [3.936, 9.873, 23.661], [10.45, 8.111, 18.826], [0.222, 7.229, 15.152], [1.978, 4.46, 19.68], [0.688, 2.066, 16.476], [7.436, 0.744, 22.186], [3.936, 5.994, 22.184], [5.826, 9.915, 19.594], [6.851, 3.479, 16.744], [2.28, 4.648, 13.512], [3.71, 6.988, 13.694], [2.266, 2.601, 18.773], [7.289, 9.172, 16.558], [9.148, 0.548, 12.568], [0.345, 6.561, 17.361], [8.947, 5.612, 14.02], [1.595, 1.57, 13.989], [9.181, 3.404, 16.112], [3.036, 8.531, 15.168], [5.7, 8.058, 14.256], [5.934, 2.367, 14.901], [4.774, 9.326, 16.282], [8.394, 7.768, 14.834], [1.347, 10.025, 15.101], [4.062, 5.705, 15.46], [0.476, 1.518, 11.977], [4.014, 2.926, 13.723], [0.738, 4.527, 15.532]]}, "notes_on_the_results": {"known_limit": "Where our DFT code holds a lanthanide's 4f shell in the core, it uses pslibrary's PAW files with an added f projector. That projector was set by agreement with VASP, so a repeat in VASP isn't wholly independent. "}, "run_times": ["melt and quench of 2 cells with the learned potential PET-MAD, 64 runs (164 atoms): 2,054 to 5,279 s each on 4 vCPUs (AMD EPYC, Intel Xeon).", "r²SCAN relaxation in VASP, 128 runs (164 atoms): 1,186 to 5,922 s each on 16 vCPUs (AMD EPYC, Intel Xeon).", "HSE06 single point in VASP, 4 runs (164 atoms): 1,214 to 2,394 s each on 16 vCPUs (AMD EPYC)."]}